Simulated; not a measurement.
{"formula": "Ti8AlBi2", "space_group": "C2/m", "property": "orbital make-up of the electronic states", "method": {"name": "r²SCAN, with Löwdin's projections of the states", "program": "our DFT code", "known_error": "In our tests on 61 crystals, our DFT code and VASP agreed within 0.05 eV on a centre and 1 point on a share nine times in ten, but another choice of orbitals often changes a share by 10 to 60% of itself, and typically moves a centre by 0.1 eV, or by 0.3 for an early metal's d and 0.7 for a metal's p."}, "notes": ["Our DFT code projects the states on free atoms' orbitals, made orthogonal by Löwdin's method, and our own script averages over energy, so counts and shares are approximate.", "A shell's centre is the mean energy of the middle 80% of its filled states, over all its element's atoms, and its marks are the means around their 10% and 90% points. Its count includes its share of the bonds, so a formally empty shell has one too.", "Energies are from the Fermi level, and states are counted down to −17 eV. A shell may have gaps between its marks, so its centre is a mean and needn't be a level. Weight in a distant band can pull a mark far out, and the centre too.", "Densities of states are of both spins, and are converged to about 5%, except beside narrow peaks and in dips. Those at the Fermi level are averaged over about 0.1 eV, so beside a steep edge they take in its tail.", "The rest of the states lies in shells that aren't named, such as most elements' outer s, or in no orbital, as between the atoms. Most metals' empty p shells aren't projected on, so their neighbours' counts and shares take in part of that weight.", "These states are calculated without spin–orbit coupling, which would split Bi 6p.", "The remaining notes are on the crystal's structure and ground state.", "r²SCAN can give a metal moments that are too large, or that the real one lacks, and can choose the wrong order."], "caution": "The crystal's structure or ground state is in some doubt; see the notes after the results.", "structure": {"cell": {"a": 15.979, "b": 3.872, "c": 7.096, "beta": 110.24}, "sites": [["Ti", "4i", 0.0754, 0, 0.4433], ["Ti", "4i", 0.1709, 0, 0.9256], ["Ti", "4i", 0.3657, 0, 0.8025], ["Ti", "4i", 0.4593, 0, 0.2416], ["Al", "2a", 0, 0, 0], ["Bi", "4i", 0.2915, 0, 0.3384]], "relaxed_in": "r²SCAN", "starting_structure": "a calculated one from the Alexandria database"}, "values": {"filled_shells": {"Ti 3d": {"electrons_per_atom": 2.9, "centre_eV": -1.28, "lower_mark_eV": -3.3, "upper_mark_eV": -0.3}, "Al 3p": {"electrons_per_atom": 2.7, "centre_eV": -2.45, "lower_mark_eV": -4.3, "upper_mark_eV": -1.0}, "Bi 6s": {"electrons_per_atom": 1.7, "centre_eV": -11.78, "lower_mark_eV": -12.6, "upper_mark_eV": -8.6}, "Bi 6p": {"electrons_per_atom": 3.8, "centre_eV": -3.55, "lower_mark_eV": -5.2, "upper_mark_eV": -1.4}}, "states_at_the_fermi_level_per_eV_per_atom": 0.52, "mean_states_per_eV_per_atom_in_ranges_from_the_fermi_level": {"−1.5 to 0 eV": 1.15, "−0.3 to 0 eV": 0.68, "0 to 0.3 eV": 0.62, "0 to 1.5 eV": 1.09}, "shares_at_the_fermi_level_percent": {"Ti 3d": 86, "Bi 6p": 4, "Al 3p": 2, "Bi 6s": 1, "the rest": 7}, "states_at_the_fermi_level_per_eV_per_atom_of_its_element": {"Ti 3d": 0.62, "Al 3p": 0.11, "Bi 6s": 0.016, "Bi 6p": 0.11}}, "ground_state": {"method": "r²SCAN", "program": "our DFT code", "energy_above_hull_meV_per_atom": 48, "magnetic_order": "antiferromagnetic"}, "notes_on_the_results": {"notes": ["Within 1.5 eV of the Fermi level the density of states, per eV and atom and averaged over about 0.1 eV, is highest (1.58) at −1.00 eV. It stays above half of that from −1.58 to −0.18 eV, which reaches beyond those 1.5 eV. Within 1.5 eV of the Fermi level it is lowest (0.50) at −0.05 eV.", "The remaining notes are on the crystal's structure and ground state.", "In its magnetic order, a distortion strains the crystal by up to 0.3% and shifts atoms by up to 0.02 Å, which is averaged out in the structure that is given."]}, "run_times": {"this_property": ["Our DFT code, r²SCAN single point with density of states (22 atoms, 150 k-points, 810-point k-mesh for the density of states, spin-polarised): 4.3 min on 16 vCPUs (AMD EPYC)."]}}